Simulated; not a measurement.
{"formula": "YbCuSb", "space_group": "P6_3/mmc", "property": "orbital make-up of the electronic states", "method": {"name": "r²SCAN, with Löwdin's projections of the states", "program": "our DFT code", "known_error": "In our tests on 61 crystals, our DFT code and VASP agreed within 0.05 eV on a centre and 1 point on a share nine times in ten, but another choice of orbitals often changes a share by 10 to 60% of itself, and typically moves a centre by 0.1 eV, or by 0.3 for an early metal's d and 0.7 for a metal's p."}, "notes": ["Our DFT code projects the states on free atoms' orbitals, made orthogonal by Löwdin's method, and our own script averages over energy, so counts and shares are approximate.", "A shell's centre is the mean energy of the middle 80% of its filled states, over all its element's atoms, and its marks are the means around their 10% and 90% points. Its count includes its share of the bonds, so a formally empty shell has one too.", "Energies are from the Fermi level, and states are counted down to −12 eV, or −17 for Yb 5d, Sb 5s and Sb 5p. A shell may have gaps between its marks, so its centre is a mean and needn't be a level. Weight in a distant band can pull a mark far out, and the centre too.", "Densities of states are of both spins, and are converged to about 5%, except beside narrow peaks and in dips. Those at the Fermi level are averaged over about 0.1 eV, so beside a steep edge they take in its tail.", "The rest of the states lies in shells that aren't named, such as most elements' outer s, or in no orbital, as between the atoms. Most metals' empty p shells aren't projected on, so their neighbours' counts and shares take in part of that weight.", "The d shell of Yb is wide enough to take in part of the neighbours' states, so its weight in the filled states and at the Fermi level can be too high.", "These states are calculated without spin–orbit coupling, which would split Sb 5p and Yb 4f.", "The remaining notes are on the crystal's structure and ground state.", "r²SCAN binds trivalent Yb too weakly, by about 0.6 eV for each Yb atom beyond its usual error, and divalent YbCl₂ by 0.4, in our tests against measurement."], "caution": "The crystal's structure or ground state is in some doubt; see the notes after the results.", "structure": {"cell": {"a": 4.425, "c": 7.894}, "sites": [["Yb", "2a", 0, 0, 0], ["Cu", "2c", "1/3", "2/3", 0.25], ["Sb", "2d", "1/3", "2/3", 0.75]], "relaxed_in": "r²SCAN", "starting_structure": "a calculated one from the Materials Project"}, "values": {"filled_shells": {"Yb 5d": {"electrons_per_atom": 1.9, "centre_eV": null, "lower_mark_eV": null, "upper_mark_eV": -1.1}, "Yb 4f": {"electrons_per_atom": 13.8, "centre_eV": -0.32, "lower_mark_eV": -0.4, "upper_mark_eV": -0.3}, "Cu 3d": {"electrons_per_atom": 9.8, "centre_eV": -3.64, "lower_mark_eV": -4.5, "upper_mark_eV": -2.7}, "Sb 5s": {"electrons_per_atom": 1.4, "centre_eV": -10.48, "lower_mark_eV": -11.1, "upper_mark_eV": -7.3}, "Sb 5p": {"electrons_per_atom": 3.9, "centre_eV": -3.53, "lower_mark_eV": -5.7, "upper_mark_eV": -1.6}}, "states_at_the_fermi_level_per_eV_per_atom": 0.25, "mean_states_per_eV_per_atom_in_ranges_from_the_fermi_level": {"−1.5 to 0 eV": 3.19, "−0.3 to 0 eV": null, "0 to 0.3 eV": 0.3, "0 to 1.5 eV": 0.42}, "shares_at_the_fermi_level_percent": {"Yb 4f": 49, "Yb 5d": 27, "Sb 5p": 11, "Cu 3d": 5, "Sb 5s": 1, "the rest": 7}, "states_at_the_fermi_level_per_eV_per_atom_of_its_element": {"Yb 5d": 0.21, "Yb 4f": 0.37, "Cu 3d": 0.035, "Sb 5s": 0.007, "Sb 5p": 0.083}}, "ground_state": {"method": "r²SCAN", "program": "our DFT code", "energy_above_hull_meV_per_atom": 0, "magnetic_order": "none"}, "notes_on_the_results": {"notes": ["Part of Yb 5d lies far down, among the s bands, which pull its lower mark down to −10.4 eV, and can pull its centre too, which comes out at −4.37 eV, so neither is given as a value.", "No mean is given from −0.3 to 0 eV, since so many states lie near the range's far end that the table's steps of 0.05 eV, with a slight error in the Fermi level, could change it by over a tenth.", "Within 1.5 eV of the Fermi level the density of states, per eV and atom and averaged over about 0.1 eV, is highest (22.06) at −0.30 eV. It stays above half of that from −0.42 to −0.23 eV. Unaveraged, it is under 0.002, as in a gap or a very light band, from about −0.73 to −0.48 eV.", "The remaining notes are on the crystal's structure and ground state.", "The crystal's relaxation began in space group P6_3mc with 6 atoms in the primitive cell, and ended within 0.03 Å of the higher symmetry of space group P6_3/mmc.", "r²SCAN puts ytterbium's filled 4f states too high, which often closes a gap. In that functional the crystal's electrons nearly fill whole bands, so the real one may well be a semiconductor."]}, "run_times": {"this_property": ["Our DFT code, r²SCAN single point with density of states (6 atoms, 405 k-points, 2,601-point k-mesh for the density of states): 52 s on 4 vCPUs (AMD EPYC)."]}}